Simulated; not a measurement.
{"formula": "YPd3O6", "space_group": "Cmmm", "property": "band gap", "method": {"name": "HSE06, without phonons or spin–orbit coupling", "program": "dft", "known_error": "In our tests HSE06 left no gap in two magnets that are measured to have one of about 1 eV or more."}, "notes": ["The calculation keeps the crystal's symmetry, so it could miss a gap that needs orbitals or charges to order, or atoms to pair.", "Spin–orbit coupling, which is left out, can open a gap in a partly filled 4d or 5d shell.", "The remaining notes are on the crystal's structure and ground state.", "Without a U, r²SCAN can turn an insulating oxide or halide with moments into a metal.", "r²SCAN can give a metal moments that are too large, or that the real one lacks, and can choose the wrong order."], "values": {"band_gap_eV": 0.0, "sizes_of_the_largest_moments_within_atomic_spheres_μB": {"Pd": 0.3}}, "structure": {"cell": {"a": 7.048, "b": 10.047, "c": 3.395}, "sites": [["Y", "2a", 0, 0, 0], ["Pd", "2b", 0.5, 0, 0], ["Pd", "4f", 0.25, 0.25, 0.5], ["O", "4j", 0, 0.1537, 0.5], ["O", "8p", 0.2092, 0.3702, 0]], "relaxed_in": "r²SCAN", "starting_structure": "a calculated one from the Alexandria database"}, "ground_state": {"method": "r²SCAN", "program": "dft", "energy_above_hull_meV_per_atom": 42, "band_gap_eV": 0.0, "magnetic_order": "antiferromagnetic"}, "run_times": {"this_property": ["HSE06 single point with band energies, 2 runs (20 atoms, 72 k-points, bands at 9 k-points, spin-polarised): 1.7 to 1.8 min each on 16 vCPUs (AMD EPYC).", "PBEsol+U single point, 6 runs (20 atoms, 12 k-points, spin-polarised): 10 to 14 s each on 4 vCPUs (AMD EPYC), summing to 72 s.", "PBEsol+U search for the lowest filling of the orbitals (20 atoms, 12 k-points, spin-polarised, light settings): 8 s on 4 vCPUs (AMD EPYC).", "Together these used 61 vCPU-minutes."]}}